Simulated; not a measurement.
{"formula": "Sc5Cu2Bi", "space_group": "I4/mcm", "property": "relaxed structure and formation energy", "method": {"name": "r²SCAN", "program": "our DFT code", "known_error": "On alloys and other crystals with few anions or none in our tests, it missed measured formation enthalpies by 0.05 eV per atom and volumes by 1.5% on average. Its competing phases and elements may have used any of our builds. Put on one zero, their energies agreed within 0.13 meV per atom in nine of ten, but about one magnetic run in fifty ended in another state."}, "notes": ["A learned potential took the relaxation's first steps, and DFT finished it. No distortion of lower symmetry was looked for, except any that an order of spins or orbitals brings, so the crystal may be unstable against one.", "The values with spin–orbit coupling rest on a further run, with no atom moved. All the others leave it out. In our tests on six compounds, our DFT code and VASP differed by 0.01 eV per atom on average in the coupling's effect on the formation energy.", "The hull is built from a list of measured and predicted phases of these elements, in the same method. Most of those were relaxed by a learned potential and then loosely by DFT, which in a few left the potential's cell as it was.", "In our tests the cohesive energies of 22 transition metals missed by 0.4 eV per atom on average, and a compound carries its elements' errors in proportion.", "Without spin–orbit coupling, which lowers free atoms of Tl, Pb, Bi and Po, the cohesive energy is too high.", "The states at the Fermi level are averaged over about 0.1 eV.", "A label such as Sc1 counts that element's sites, in the structure's order.", "The formation energy is relative to hcp Sc (ferromagnetic in r²SCAN, unlike the real metal; the moments lower that metal by about 40 meV per Sc atom), fcc Cu and rhombohedral Bi.", "Our list of phases has no other structure of this formula, so none was compared."], "values": {"formation_energy_eV_per_atom": -0.375, "energy_above_hull_meV_per_atom": 17, "cohesive_energy_eV_per_atom": 4.15, "band_gap_eV": 0.0, "states_at_fermi_level_per_eV_per_atom": 1.04, "unenhanced_sommerfeld_coefficient_mJ_per_K2_per_mol_of_atoms": 2.46, "density_g_per_cm3": 5.53, "volume_Å3_per_atom": 21.04, "magnetic_order": "none", "formation_energy_with_spin_orbit_eV_per_atom": -0.363, "band_gap_with_spin_orbit_eV": 0.0, "states_at_fermi_level_with_spin_orbit_per_eV_per_atom": 1.04, "dimensions_of_bonding": 3, "is_polar": false, "nearest_neighbours_Å": {"Sc–Cu": 2.71, "Sc–Bi": 3.03}, "neighbours": {"Sc1": "4 Cu at 2.92 Å, 2 Bi at 3.03 Å and 8 Sc at 3.27 Å", "Sc2": "3 Cu (2 at 2.71 and 1 at 2.79 Å), 2 Bi at 3.14 Å and 7 Sc at 3.27 to 3.59 Å", "Cu": "8 Sc (4 at 2.71, 2 at 2.79 and 2 at 2.92 Å) and 1 Cu at 2.77 Å", "Bi": "10 Sc (2 at 3.03 and 8 at 3.14 Å)"}, "lowest_mixture_of_other_formulas": [{"formula": "Sc2Bi", "space_group": "P4/nmm", "share_of_atoms": 0.375, "formation_energy_eV_per_atom": -0.66, "structure_is_by_analogy": true}, {"formula": "Sc2Cu", "space_group": "Pnma", "share_of_atoms": 0.375, "formation_energy_eV_per_atom": -0.205, "structure_is_by_analogy": true}, {"formula": "ScCu", "space_group": "Pm-3m", "share_of_atoms": 0.25, "formation_energy_eV_per_atom": -0.27, "structure_is_from": "the Materials Project"}], "energy_above_that_mixture_meV_per_atom": 17}, "structure": {"cell": {"a": 7.453, "c": 12.124}, "sites": [["Sc", "4c", 0, 0, 0], ["Sc", "16l", 0.1552, 0.6552, 0.1366], ["Cu", "8h", 0.3687, 0.8687, 0], ["Bi", "4a", 0, 0, 0.25]], "relaxed_in": "r²SCAN", "before_relaxation": {"source": "a calculated one from the Alexandria database", "space_group": "I4/mcm", "cell": {"a": 7.489, "c": 12.167}, "sites": [["Sc", "4c", 0, 0, 0], ["Sc", "16l", 0.1536, 0.6536, 0.1384], ["Cu", "8h", 0.3671, 0.8671, 0], ["Bi", "4a", 0, 0, 0.25]]}}, "notes_on_the_results": {"notes": ["No lower state came from starting with parallel or opposed spins."]}, "run_times": {"relaxation_and_ground_state": ["The learned potential PET-MAD, first guess at the structure, which DFT may not use (16 atoms): 9 s on 4 vCPUs (Intel Xeon).", "Our DFT code, r²SCAN single point, 9 runs (16 atoms): from 16 s (5×5×5 k-mesh, spin-polarised, light settings) to 72 s (3×3×3 k-mesh, spin-polarised) on 4 vCPUs, summing to 6.0 min.", "Our DFT code, r²SCAN single point, 8 runs (spin-polarised, light settings): from 11 s (16 atoms, 5×5×5 k-mesh) to 34 s (32 atoms, 64 k-points) on 16 vCPUs, summing to 2.9 min.", "Our DFT code, r²SCAN relaxation (16 atoms, 5×5×5 k-mesh, 5 steps): 11 s on 16 vCPUs (AMD EPYC).", "Our DFT code, r²SCAN single point with band energies (16 atoms, 128 k-points, bands at 70 k-points): 16 s on 16 vCPUs (Intel Xeon).", "Our DFT code, r²SCAN single point with density of states (16 atoms, 75 k-points, 600-point k-mesh for the density of states): 18 s on 16 vCPUs (Intel Xeon).", "Our DFT code, r²SCAN+SOC single point with density of states (16 atoms, 75 k-points, 600-point k-mesh for the density of states): 92 s on 16 vCPUs (Intel Xeon).", "Together these used 1.8 vCPU-hours."]}}